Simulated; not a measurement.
{"material": "amorphous Ge₃₉Te₃₉Se₂₂", "family": "selector and phase-change alloys", "design": {"base": "Ge", "second": "Te", "second_percent": 39, "third": "Se", "third_percent": 22, "fourth": null, "fourth_percent": 0}, "nominal_atomic_percent": {"Ge": 39.0, "Se": 22.0, "Te": 39.0}, "method": "One cell of this glass, which learned potentials quenched from the melt and DFT then relaxed. One cell's values scatter about the glass's. The melts were cooled under a load, which was chosen to bring six trial glasses near their measured densities. So fast a quench leaves more disorder than a real glass has, and the composition may really crystallise or unmix. VASP then calculated the cells in r²SCAN+rVV10 at one k-point, without spin. A cell counts as relaxed if no force is over 0.15 eV/Å. A learned potential proposes how the ions follow a strain or a field, and directions in which it slides are pinned. That can leave one cell's modulus a fifth too high. The moduli are Voigt's averages, an upper bound. Neighbours are counted within 0.4 Å of the sum of their covalent radii but not across four-membered rings, and their means are over the atoms. The mean bond length averages each kind of bond's median. The formation energy is from the elements' crystals and molecules, whose runs had their own cutoff and k-meshes, with no correction. The electrons' responses are plain r²SCAN's. The spectrum is of independent electrons on a finer mesh, with the empty bands raised by HSE06's shift. Tauc's line is fitted where α is 100,000 to 400,000 per cm. The index is at 1550 nm, from that spectrum alone. The index leaves out the defects' absorption, below the Tauc gap or under 0.25 eV in r²SCAN. A nearly gapless cell's index can be a fifth from the others'.", "check_against_measurements": {"summary": "Against measurements on chalcogenide films and glasses, this method's mean error, and its root-mean-square error in a change, were: density 3% low and 4% (32 cases, and 1 with no value); Young's modulus 14% low and 20% (32 cases); index 7% high and 11% (18 cases); dielectric constant κ 4% high and 24% (8 cases, and 2 with no value); Tauc gap 22% low and 29% (27 cases). Over amorphous materials of all sorts, they were 1% high and 2% for 50 bond lengths, and 1% high and 13% for 53 coordination numbers. Between like materials the Tauc gap did no better than predicting no change. There were too few cases to judge dielectric constant κ. No formation energy or thermal conductivity was compared.", "properties": {"density": {"bar": "met", "least_change_taken_as_resolved": "10%"}, "Young's modulus": {"bar": "missed, with an error in a change of 20%, against a bar of 13% and 44% for predicting no change", "least_change_taken_as_resolved": "22%"}, "refractive index": {"bar": "missed, with an error in a change of 11%, against a bar of 3.5% and 22% for predicting no change", "least_change_taken_as_resolved": "13%"}, "mean bond length": {"bar": "missed, with an error in a change of 2.7% among films, against a bar of 2% and 22% for predicting no change", "least_change_taken_as_resolved": "4%"}, "mean coordination number": {"bar": "missed, with an error in a change of 13% (15% among films), against a bar of 10% and 69% for predicting no change", "least_change_taken_as_resolved": "17%"}}, "failed": {"Tauc gap, between like materials": "an error in a change of 29%, against a bar of 9% and 24% for predicting no change"}}, "atoms_in_the_cell": {"Ge": 39, "Se": 22, "Te": 39}, "density_g_per_cm3": 5.144, "youngs_modulus_gpa": 23.469, "mean_coordination": 2.78, "mean_bond_length_angstrom": 2.578, "formation_energy_ev_per_atom": -0.02, "bulk_modulus_gpa": 17.474, "shear_modulus_gpa": 9.195, "failures": [], "structure_from_the_learned_potential": {"cubic_cell_side_angstrom": 14.385, "positions_angstrom": {"Ge": [[12.222, 14.152, 11.236], [1.46, 6.601, 12.405], [13.476, 8.645, 11.243], [6.689, 8.788, 7.653], [3.328, 14.11, 13.415], [5.983, 3.975, 4.403], [12.447, 3.452, 9.076], [9.458, 1.334, 2.305], [7.391, 10.202, 13.547], [3.841, 10.125, 13.583], [4.046, 1.43, 9.922], [0.746, 4.585, 5.564], [9.523, 7.815, 0.072], [10.25, 11.871, 3.751], [3.184, 6.942, 4.797], [2.495, 8.103, 14.228], [6.229, 5.616, 12.567], [13.381, 0.2, 6.617], [6.87, 1.761, 13.833], [11.044, 11.16, 12.748], [11.654, 5.642, 12.515], [6.919, 4.556, 8.64], [6.339, 2.426, 9.9], [2.541, 5.135, 2.212], [1.005, 3.117, 7.796], [6.377, 13.228, 7.898], [10.159, 9.06, 5.741], [9.473, 11.148, 7.018], [4.24, 10.622, 5.989], [6.79, 12.112, 4.108], [11.508, 13.752, 0.656], [11.979, 3.169, 4.707], [1.422, 8.952, 7.328], [8.923, 5.7, 5.84], [0.166, 11.645, 14.345], [2.944, 3.522, 13.232], [13.207, 12.194, 6.899], [2.548, 13.818, 7.366], [7.201, 12.465, 0.363]], "Se": [[4.115, 12.939, 5.562], [6.344, 9.739, 5.189], [13.058, 10.983, 11.504], [9.989, 13.04, 11.869], [7.265, 8.258, 0.596], [9.604, 0.67, 0.018], [7.302, 3.362, 11.912], [9.562, 9.287, 12.406], [11.458, 11.356, 0.72], [12.201, 7.973, 9.375], [1.216, 4.311, 0.335], [8.746, 12.954, 5.595], [9.503, 5.639, 13.579], [11.329, 11.814, 8.34], [9.373, 7.608, 7.441], [0.988, 6.389, 3.53], [8.316, 11.248, 2.35], [11.263, 14.163, 3.067], [12.934, 7.522, 13.309], [7.762, 10.909, 8.71], [1.393, 8.568, 10.823], [4.129, 13.42, 9.344]], "Te": [[7.077, 5.023, 2.368], [7.263, 1.917, 5.427], [12.714, 3.391, 13.294], [5.742, 14.112, 12.445], [10.992, 5.771, 9.951], [0.881, 11.635, 8.335], [3.746, 5.215, 11.411], [0.915, 0.685, 4.95], [4.756, 2.927, 0.539], [13.959, 2.4, 3.189], [2.283, 9.524, 4.715], [1.938, 1.452, 11.87], [7.992, 0.478, 9.419], [2.778, 0.396, 1.502], [7.004, 0.677, 2.924], [11.189, 8.016, 2.114], [1.555, 12.367, 2.135], [0.561, 9.143, 1.197], [14.322, 0.911, 8.906], [12.743, 8.602, 5.385], [4.272, 6.869, 1.348], [6.098, 5.763, 6.364], [6.91, 6.691, 10.144], [12.523, 5.271, 6.175], [9.209, 3.724, 7.827], [10.063, 3.789, 3.037], [13.367, 11.209, 4.519], [11.09, 1.276, 6.268], [2.217, 6.195, 7.214], [3.408, 3.407, 4.09], [3.955, 9.733, 8.394], [13.587, 0.121, 13.692], [2.224, 11.911, 12.458], [8.895, 7.999, 3.711], [3.548, 2.453, 7.542], [11.082, 2.319, 11.309], [0.414, 4.366, 10.057], [4.979, 11.217, 1.287], [5.618, 9.752, 11.695]]}}, "structure_relaxed_by_dft": {"cubic_cell_side_angstrom": 14.552, "positions_angstrom": {"Ge": [[12.395, 14.311, 11.306], [1.549, 6.807, 12.613], [13.71, 8.695, 11.357], [7.229, 8.663, 7.725], [3.298, 14.436, 13.55], [5.996, 4.134, 4.456], [12.59, 3.609, 9.227], [9.465, 1.203, 2.292], [7.43, 10.349, 13.75], [3.83, 10.334, 13.76], [3.86, 1.77, 10.108], [0.73, 4.834, 5.431], [9.693, 7.95, 14.436], [10.348, 11.896, 3.681], [3.211, 7.273, 4.872], [2.465, 8.35, 14.441], [6.42, 5.52, 12.741], [13.611, 0.197, 6.617], [6.898, 1.791, 13.941], [11.1, 11.254, 12.698], [11.866, 5.622, 12.595], [6.95, 4.551, 8.71], [6.244, 2.452, 9.977], [2.603, 5.446, 2.192], [0.782, 3.354, 7.883], [5.806, 12.773, 9.064], [10.374, 9.153, 5.553], [9.761, 11.195, 6.962], [4.662, 10.546, 6.432], [6.863, 12.025, 4.268], [11.496, 13.854, 0.52], [12.106, 3.139, 4.6], [1.592, 9.239, 7.537], [9.402, 5.539, 5.978], [0.091, 11.866, 14.517], [2.995, 3.789, 13.455], [13.465, 12.343, 6.972], [2.297, 14.101, 7.695], [7.254, 12.57, 0.54]], "Se": [[4.989, 12.906, 6.641], [6.632, 9.622, 5.325], [13.162, 11.006, 11.56], [10.141, 13.218, 11.866], [7.446, 8.302, 0.496], [9.578, 0.652, 14.5], [7.43, 3.254, 11.949], [9.588, 9.399, 12.386], [11.374, 11.456, 0.515], [12.919, 7.733, 9.338], [1.231, 4.579, 0.379], [8.933, 12.982, 5.546], [9.709, 5.72, 13.64], [11.561, 11.917, 8.337], [9.635, 7.697, 7.369], [1.063, 6.712, 3.545], [8.356, 11.158, 2.439], [11.325, 14.236, 2.95], [13.124, 7.531, 13.399], [8.197, 10.791, 8.696], [1.491, 8.847, 11.076], [3.556, 13.942, 9.853]], "Te": [[7.082, 5.179, 2.407], [6.865, 1.809, 5.387], [12.847, 3.302, 13.46], [5.771, 14.224, 12.707], [11.204, 5.945, 9.999], [0.873, 11.846, 8.608], [3.874, 5.434, 11.606], [0.975, 0.816, 4.979], [4.857, 3.115, 0.514], [14.102, 2.329, 3.118], [2.557, 10.026, 4.989], [1.898, 1.784, 12.054], [7.5, 0.416, 8.97], [2.799, 0.444, 1.512], [6.988, 0.561, 2.934], [11.381, 8.037, 1.936], [1.543, 12.587, 2.103], [0.438, 9.388, 1.178], [0.043, 0.95, 8.92], [12.972, 8.719, 5.307], [4.31, 7.25, 1.456], [6.049, 5.783, 6.53], [6.998, 6.631, 10.286], [12.371, 5.372, 5.96], [9.318, 3.712, 8.111], [10.045, 3.638, 3.054], [13.638, 11.331, 4.591], [11.316, 1.248, 6.238], [2.043, 6.357, 7.16], [3.41, 3.657, 3.975], [4.119, 9.342, 8.638], [13.627, 0.158, 13.823], [2.195, 12.156, 12.705], [9.213, 7.713, 3.613], [3.43, 2.74, 7.773], [11.25, 2.343, 11.404], [0.395, 4.393, 10.349], [5.066, 11.205, 1.333], [5.611, 9.928, 11.906]]}}, "run_times": ["melt and quench on a learned NEP in LAMMPS, and an anneal on PET-MAD-S 1.6, 6 runs (100 atoms): 1,203 to 1,620 s each on 4 vCPUs (AMD EPYC).", "r²SCAN+rVV10 relaxation in VASP, 6 runs (100 atoms): 661 to 1,460 s each on 16 vCPUs (AMD EPYC, Intel Xeon).", "r²SCAN response to a field in VASP, 3 runs (100 atoms): 2,056 to 4,207 s each on 16 vCPUs (AMD EPYC, Intel Xeon).", "r²SCAN+rVV10 force constants in VASP, 3 runs (100 atoms): 515 to 984 s each on 16 vCPUs (AMD EPYC).", "r²SCAN+rVV10 elastic constants in VASP, 6 runs (100 atoms): 791 to 1,247 s each on 16 vCPUs (AMD EPYC, Intel Xeon).", "HSE06 levels in VASP, 4 runs (100 atoms): 132 to 289 s each on 16 vCPUs (AMD EPYC).", "r²SCAN optical spectrum in VASP, 4 runs (100 atoms): 462 to 930 s each on 16 vCPUs (AMD EPYC, Intel Xeon).", "r²SCAN response to a field in VASP, with no result: 65 s on 16 vCPUs (Intel Xeon)."]}